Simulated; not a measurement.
{"formula": "C10H8N4O2", "space_group": "P2_1/c", "property": "Bader charges", "method": {"name": "r²SCAN+rVV10, with Bader's analysis of the density", "program": "our DFT code", "known_error": "In our tests on over 100 crystals, our DFT code's and VASP's mean charges of an element differed by 0.01 e in the median, and by about 0.3 e at most, in perchlorates, where our DFT code's match a calculation with all the electrons."}, "notes": ["Sites are numbered by element in the order of the structure's list, and are given only where an element's atoms differ by 0.05 e or more.", "A Bader charge is not an oxidation state: in a salt it's usually smaller, and in an alloy it also counts how the atoms share the space.", "Our own script averages the atoms' charges, and gives any maximum of the density on a bond between two like atoms of a non-metal or metalloid to those atoms."], "caution": "The crystal's structure or ground state is in some doubt; see the notes after the results.", "structure": {"cell": {"a": 4.758, "b": 16.393, "c": 6.384, "beta": 107.5}, "sites": [["C", "4e", 0.0231, 0.0832, 0.4509], ["C", "4e", 0.1285, 0.5567, 0.889], ["C", "4e", 0.1463, 0.0275, 0.3455], ["C", "4e", 0.1756, 0.1963, 0.2812], ["C", "4e", 0.3817, 0.6019, 0.6569], ["H", "4e", 0.081, 0.1721, 0.1161], ["H", "4e", 0.1404, 0.2384, 0.783], ["H", "4e", 0.2568, 0.0462, 0.2272], ["H", "4e", 0.4095, 0.1813, 0.3415], ["O", "4e", 0.0248, 0.1628, 0.4262], ["N", "4e", 0.2391, 0.6158, 0.799], ["N", "4e", 0.486, 0.0993, 0.9704]], "relaxed_in": "r²SCAN+rVV10", "starting_structure": "a measured one from the Crystallography Open Database"}, "values": {"mean_charges_e": {"C": 0.68, "H": 0.1, "O": -1.14, "N": -1.32}, "charges_of_unlike_sites_e": {"C1": 0.63, "C2": 0.68, "C3": 0.02, "C4": 0.4, "C5": 1.67, "H1": 0.07, "H2": 0.1, "H3": 0.14, "H4": 0.08, "N1": -1.36, "N2": -1.28}, "mean_basin_volumes_Å3": {"C": 8.5, "H": 5.7, "O": 13.4, "N": 18.3}}, "ground_state": {"method": "r²SCAN+rVV10", "program": "our DFT code", "energy_above_hull_meV_per_atom": 374, "magnetic_order": "none"}, "notes_on_the_results": {"notes": ["The basins leave out 3% of the cell, where the density is under 0.001 electrons per bohr³.", "The remaining notes are on the crystal's structure and ground state.", "Its volume ends 6% smaller than in the measured structure from which it began. The calculation leaves out thermal and zero-point expansion.", "In our tests on crystals of molecules, so narrow a gap in r²SCAN+rVV10 was typically 25 to 40% narrower than HSE06's, which may itself be too narrow."]}, "run_times": {"this_property": ["Our DFT code, r²SCAN+rVV10 single point with Bader charges (48 atoms, 80 k-points): 37 s on 16 vCPUs (Intel Xeon)."]}}